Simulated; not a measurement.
{"formula": "Ba2LaTe3", "space_group": "P-3m1", "property": "orbital make-up of the electronic states", "method": {"name": "r²SCAN+rVV10, with Löwdin's projections of the states", "program": "our DFT code", "known_error": "In our tests on 61 crystals, our DFT code and VASP agreed within 0.05 eV on a centre and 1 point on a share nine times in ten, but another choice of orbitals often changes a share by 10 to 60% of itself, and typically moves a centre by 0.1 eV, or by 0.3 for an early metal's d and 0.7 for a metal's p."}, "notes": ["Our DFT code projects the states on free atoms' orbitals, made orthogonal by Löwdin's method, and our own script averages over energy, so counts and shares are approximate.", "A shell's centre is the mean energy of the middle 80% of its filled states, over all its element's atoms, and its marks are the means around their 10% and 90% points. Its count includes its share of the bonds, so a formally empty shell has one too.", "Energies are from the Fermi level, and states are counted down to −12 eV, or −17 for Ba 5p, La 5d, Te 5s and Te 5p. A shell may have gaps between its marks, so its centre is a mean and needn't be a level. Weight in a distant band can pull a mark far out, and the centre too.", "Densities of states are of both spins, and are converged to about 5%, except beside narrow peaks and in dips. Those at the Fermi level are averaged over about 0.1 eV, so beside a steep edge they take in its tail.", "The rest of the states lies in shells that aren't named, such as most elements' outer s, or in no orbital, as between the atoms. Most metals' empty p shells aren't projected on, so their neighbours' counts and shares take in part of that weight.", "The empty d shell of Ba is projected on for the shares, and not for the counts.", "The d shells of Ba and La are wide enough to take in part of the neighbours' states, so their weight in the filled states and at the Fermi level can be too high.", "The f shell of La is empty in the free atom, so its count is mixed in from other states, and its weight in the filled states and at the Fermi level depends much on the projection.", "These states are calculated without spin–orbit coupling, which would split Ba 5p and Te 5p."], "structure": {"cell": {"a": 4.772, "c": 11.961}, "sites": [["Ba", "2d", "1/3", "2/3", 0.3271], ["La", "1a", 0, 0, 0], ["Te", "1b", 0, 0, 0.5], ["Te", "2d", "1/3", "2/3", 0.8502]], "relaxed_in": "r²SCAN+rVV10", "starting_structure": "a calculated one from the Open Quantum Materials Database"}, "values": {"filled_shells": {"Ba 5p": {"electrons_per_atom": 6.0, "centre_eV": -14.52, "lower_mark_eV": -14.7, "upper_mark_eV": -13.9}, "La 5d": {"electrons_per_atom": 2.1, "centre_eV": null, "lower_mark_eV": null, "upper_mark_eV": -0.2}, "La 4f": {"electrons_per_atom": 0.2, "centre_eV": -2.64, "lower_mark_eV": -4.7, "upper_mark_eV": -0.1}, "Te 5s": {"electrons_per_atom": 1.8, "centre_eV": -11.71, "lower_mark_eV": -12.7, "upper_mark_eV": -11.2}, "Te 5p": {"electrons_per_atom": 5.1, "centre_eV": -3.4, "lower_mark_eV": -4.3, "upper_mark_eV": -2.7}}, "states_at_the_fermi_level_per_eV_per_atom": 0.35, "mean_states_per_eV_per_atom_in_ranges_from_the_fermi_level": {"−1.5 to 0 eV": 0.11, "−0.3 to 0 eV": 0.32, "0 to 0.3 eV": 0.45, "0 to 1.5 eV": 1.92}, "shares_at_the_fermi_level_percent": {"La 5d": 51, "Ba 5d": 28, "La 4f": 8, "Te 5p": 6, "the rest": 6}, "states_at_the_fermi_level_per_eV_per_atom_of_its_element": {"Ba 5d": 0.3, "La 5d": 1.07, "La 4f": 0.18, "Te 5s": 0.001, "Te 5p": 0.043}}, "ground_state": {"method": "r²SCAN+rVV10", "program": "our DFT code", "energy_above_hull_meV_per_atom": 27, "magnetic_order": "none"}, "notes_on_the_results": {"notes": ["Part of La 5d lies far down, among the s bands, which pull its lower mark down to −8.6 eV, and can pull its centre too, which comes out at −3.10 eV, so neither is given as a value.", "Within 1.5 eV of the Fermi level the density of states, per eV and atom and averaged over about 0.1 eV, is highest (5.26) at +1.05 eV. It stays above half of that from +0.88 to +1.33 eV. Unaveraged, it is under 0.002, as in a gap or a very light band, from about −2.24 to −0.74 eV."]}, "run_times": {"this_property": ["Our DFT code, r²SCAN+rVV10 single point with density of states, 2 runs (6 atoms, 243 k-points, 1,536-point k-mesh for the density of states): 16 s each on 16 vCPUs (AMD EPYC).", "Of these, the runs added for the analysis of the shells (methods run: r²SCAN+rVV10) used 4.3 vCPU-minutes.", "Of these, the runs added for the analysis of the Fermi level (methods run: r²SCAN+rVV10) used 4.3 vCPU-minutes.", "A calculation may also rest on runs that weren't added for it."]}}